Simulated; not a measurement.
{"series": "Core levels after a step on several surfaces: Si(OEt)₄ binds at X–H and loses OEt as EtOH", "what_changes": "the surface", "about": "These values are gathered from the members' own records, and the series may have further members that aren't given here. A pair of members is compared in the methods that have both. The methods disagree on it if two put it in opposite orders, each by more than any stated margin, and it's otherwise too close to tell if one is within that margin. Signs are counted likewise. A percentage is null where the mean size is within the margin. Agreement between methods doesn't show that they're right.", "quantities": [{"quantity": "Si 2p3/2 binding energy from the clean face's vacuum level, in eV", "methods_and_checks": ["Plane-wave PAW DFT in VASP 6.6.1, as the difference of total energies with and without a core hole, corrected on a surface for the hole's periodic images. Each functional takes the same structure, which r²SCAN+rVV10 in our DFT code relaxed, mostly from a learned potential's proposal. Each element's binding energies are tied to one measured line, so the functionals' agreement on their size shows little, and it's their changes between members that test them. The runs have a frozen core, and on our test molecules r²SCAN's 2p shifts of Al, Si, P and S were on average 6 to 7% larger than all-electron PySCF's, by up to 0.6 eV, and some metals' were off by as large a share or more. A small shift whose initial- and final-state parts nearly cancel can be off by a larger one. A member with unlike atoms of an element gives the sort that its note names. Unless the quantity names an element, that atom can be of another element from one member to the next, as the one that binds comes first. Outside metals each face has its own zero, its vacuum level, so a change of binding energy between faces includes that of their potentials, and spectra wouldn't show it as it stands. Members can differ in their site and coverage, and their own records have the known errors."], "members": [{"member": "Si(100)-(2×1), with one H on each dimer atom", "note": "2p3/2 of Si in C6H15O3Si, bonded to 3 O, and to Si of the surface; its sort is unchecked against measurements", "r²SCAN": 105.98, "HSE06": 106.01, "PBEsol": 105.86}, {"member": "amorphous InGaZnO₄ with 6.9 OH per nm²", "note": "2p3/2 of Si in C6H15O3Si, bonded to 3 O, and to O of the surface; its sort is unchecked against measurements", "r²SCAN": 106.84, "HSE06": 106.9, "PBEsol": 106.63}, {"member": "amorphous SiO₂ with 4.1 OH per nm²", "note": "2p3/2 of Si in C6H15O3Si, bonded to 3 O, and to O of the surface; its sort is unchecked against measurements", "r²SCAN": 108.06, "HSE06": 108.11, "PBEsol": 107.86}, {"member": "hydroxylated monoclinic HfO₂(-111), with 2.3 terminal OH and 2.3 bridging OH per nm²", "note": "2p3/2 of Si in C6H15O3Si, bonded to 3 O, and to 2 O of the surface; its sort is unchecked against measurements", "r²SCAN": 107.16, "HSE06": 107.2, "PBEsol": 106.94}, {"member": "hydroxylated α-Al₂O₃(0001), with 15.3 bridging OH per nm²", "note": "2p3/2 of Si in C6H15O3Si, bonded to 3 O, and to O of the surface; its sort is unchecked against measurements", "r²SCAN": 106.82, "HSE06": 106.84, "PBEsol": 106.64}, {"member": "α-cristobalite SiO₂(101) with 4.9 single silanols per nm²", "note": "2p3/2 of Si in C6H15O3Si, bonded to 3 O, and to O of the surface; its sort is unchecked against measurements", "r²SCAN": 108.27, "HSE06": 108.32, "PBEsol": 108.08}, {"member": "β-Si₃N₄(0001) with 6.0 NH₂ and 6.0 NH per nm²", "note": "2p3/2 of Si in C6H15O3Si, bonded to 3 O, and to N of the surface; its sort is unchecked against measurements", "r²SCAN": 106.07, "HSE06": 106.1, "PBEsol": 105.91}], "agreement": {"margin": 0.1, "all methods": {"on_each_member's_sign": {"agree": 7, "disagree": 0}, "on_each_pair's_order": {"agree": 19, "disagree": 0, "too_close_to_tell": 2}}, "HSE06 against r²SCAN": {"on_each_member's_sign": {"agree": 7, "disagree": 0}, "on_each_pair's_order": {"agree": 19, "disagree": 0, "too_close_to_tell": 2}, "mean_difference": 0.04, "mean_absolute_difference_as_percent_of_the_mean_size": 0.0, "mean_absolute_difference_in_changes_between_members_as_percent_of_their_mean_size": 1.6}, "PBEsol against r²SCAN": {"on_each_member's_sign": {"agree": 7, "disagree": 0}, "on_each_pair's_order": {"agree": 19, "disagree": 0, "too_close_to_tell": 2}, "mean_difference": -0.183, "mean_absolute_difference_as_percent_of_the_mean_size": 0.2, "mean_absolute_difference_in_changes_between_members_as_percent_of_their_mean_size": 3.8}}}, {"quantity": "O 1s binding energy from the clean face's vacuum level, in eV", "methods_and_checks": ["Plane-wave PAW DFT in VASP 6.6.1, as the difference of total energies with and without a core hole, corrected on a surface for the hole's periodic images. Each functional takes the same structure, which r²SCAN+rVV10 in our DFT code relaxed, mostly from a learned potential's proposal. Each element's binding energies are tied to one measured line, so the functionals' agreement on their size shows little, and it's their changes between members that test them. The runs have a frozen core, and on our test molecules r²SCAN's 2p shifts of Al, Si, P and S were on average 6 to 7% larger than all-electron PySCF's, by up to 0.6 eV, and some metals' were off by as large a share or more. A small shift whose initial- and final-state parts nearly cancel can be off by a larger one. A member with unlike atoms of an element gives the sort that its note names. Unless the quantity names an element, that atom can be of another element from one member to the next, as the one that binds comes first. Outside metals each face has its own zero, its vacuum level, so a change of binding energy between faces includes that of their potentials, and spectra wouldn't show it as it stands. Members can differ in their site and coverage, and their own records have the known errors."], "members": [{"member": "Si(100)-(2×1), with one H on each dimer atom", "note": "1s of O in C6H15O3Si, bonded to C and Si; its sort is unchecked against measurements", "r²SCAN": 536.58, "HSE06": 536.53, "PBEsol": 536.63}, {"member": "amorphous InGaZnO₄ with 6.9 OH per nm²", "note": "1s of O in C6H15O3Si, bonded to C and Si; the mean of 1 at 536.83 and 2 at 537.13 in r²SCAN; its sort is unchecked against measurements", "r²SCAN": 537.03, "HSE06": 537.04, "PBEsol": 537.07}, {"member": "amorphous SiO₂ with 4.1 OH per nm²", "note": "1s of O in C6H15O3Si, bonded to C and Si; the mean of 2 at 537.75 and 1 at 538.16 in r²SCAN; its sort is unchecked against measurements", "r²SCAN": 537.89, "HSE06": 537.87, "PBEsol": 537.95}, {"member": "hydroxylated monoclinic HfO₂(-111), with 2.3 terminal OH and 2.3 bridging OH per nm²", "note": "1s of O in C6H15O3Si, bonded to C and Si, and to Hf of the surface; its sort is unchecked against measurements", "r²SCAN": 537.22, "HSE06": 537.21, "PBEsol": 537.28}, {"member": "hydroxylated α-Al₂O₃(0001), with 15.3 bridging OH per nm²", "note": "1s of O in C6H15O3Si, bonded to C and Si; its sort is unchecked against measurements", "r²SCAN": 536.85, "HSE06": 536.82, "PBEsol": 536.93}, {"member": "α-cristobalite SiO₂(101) with 4.9 single silanols per nm²", "note": "1s of O in C6H15O3Si, bonded to C and Si; its sort is unchecked against measurements", "r²SCAN": 538.14, "HSE06": 538.12, "PBEsol": 538.22}, {"member": "β-Si₃N₄(0001) with 6.0 NH₂ and 6.0 NH per nm²", "note": "1s of O in C6H15O3Si, bonded to C and Si; its sort is unchecked against measurements", "r²SCAN": 536.35, "HSE06": 536.31, "PBEsol": 536.42}], "agreement": {"margin": 0.1, "all methods": {"on_each_member's_sign": {"agree": 7, "disagree": 0}, "on_each_pair's_order": {"agree": 21, "disagree": 0}}, "HSE06 against r²SCAN": {"on_each_member's_sign": {"agree": 7, "disagree": 0}, "on_each_pair's_order": {"agree": 21, "disagree": 0}, "mean_difference": -0.0229, "mean_absolute_difference_as_percent_of_the_mean_size": 0.0, "mean_absolute_difference_in_changes_between_members_as_percent_of_their_mean_size": 3.0}, "PBEsol against r²SCAN": {"on_each_member's_sign": {"agree": 7, "disagree": 0}, "on_each_pair's_order": {"agree": 21, "disagree": 0}, "mean_difference": 0.0629, "mean_absolute_difference_as_percent_of_the_mean_size": 0.0, "mean_absolute_difference_in_changes_between_members_as_percent_of_their_mean_size": 2.3}}}, {"quantity": "C 1s binding energy from the clean face's vacuum level, in eV", "methods_and_checks": ["Plane-wave PAW DFT in VASP 6.6.1, as the difference of total energies with and without a core hole, corrected on a surface for the hole's periodic images. Each functional takes the same structure, which r²SCAN+rVV10 in our DFT code relaxed, mostly from a learned potential's proposal. Each element's binding energies are tied to one measured line, so the functionals' agreement on their size shows little, and it's their changes between members that test them. The runs have a frozen core, and on our test molecules r²SCAN's 2p shifts of Al, Si, P and S were on average 6 to 7% larger than all-electron PySCF's, by up to 0.6 eV, and some metals' were off by as large a share or more. A small shift whose initial- and final-state parts nearly cancel can be off by a larger one. A member with unlike atoms of an element gives the sort that its note names. Unless the quantity names an element, that atom can be of another element from one member to the next, as the one that binds comes first. Outside metals each face has its own zero, its vacuum level, so a change of binding energy between faces includes that of their potentials, and spectra wouldn't show it as it stands. Members can differ in their site and coverage, and their own records have the known errors."], "members": [{"member": "Si(100)-(2×1), with one H on each dimer atom", "note": "1s of C in C6H15O3Si, bonded to 2 H, O and C; its sort is unchecked against measurements", "r²SCAN": 291.06, "HSE06": 291.09, "PBEsol": 291.0}, {"member": "amorphous InGaZnO₄ with 6.9 OH per nm²", "note": "1s of C in C6H15O3Si, bonded to 2 H, O and C; the mean of 1 at 291.08 and 2 at 291.53 in r²SCAN; its sort is unchecked against measurements", "r²SCAN": 291.38, "HSE06": 291.46, "PBEsol": 291.29}, {"member": "amorphous SiO₂ with 4.1 OH per nm²", "note": "1s of C in C6H15O3Si, bonded to 2 H, O and C; its sort is unchecked against measurements", "r²SCAN": 292.04, "HSE06": 292.09, "PBEsol": 291.98}, {"member": "hydroxylated monoclinic HfO₂(-111), with 2.3 terminal OH and 2.3 bridging OH per nm²", "note": "1s of C in C6H15O3Si, bonded to 2 H, O and C; its sort is unchecked against measurements", "r²SCAN": 291.26, "HSE06": 291.32, "PBEsol": 291.2}, {"member": "hydroxylated α-Al₂O₃(0001), with 15.3 bridging OH per nm²", "note": "1s of C in C6H15O3Si, bonded to 2 H, O and C; its sort is unchecked against measurements", "r²SCAN": 291.33, "HSE06": 291.37, "PBEsol": 291.27}, {"member": "α-cristobalite SiO₂(101) with 4.9 single silanols per nm²", "note": "1s of C in C6H15O3Si, bonded to 2 H, O and C; its sort is unchecked against measurements", "r²SCAN": 292.2, "HSE06": 292.25, "PBEsol": 292.14}, {"member": "β-Si₃N₄(0001) with 6.0 NH₂ and 6.0 NH per nm²", "note": "1s of C in C6H15O3Si, bonded to 2 H, O and C; its sort is unchecked against measurements", "r²SCAN": 290.93, "HSE06": 290.97, "PBEsol": 290.87}], "agreement": {"margin": 0.1, "all methods": {"on_each_member's_sign": {"agree": 7, "disagree": 0}, "on_each_pair's_order": {"agree": 18, "disagree": 0, "too_close_to_tell": 3}}, "HSE06 against r²SCAN": {"on_each_member's_sign": {"agree": 7, "disagree": 0}, "on_each_pair's_order": {"agree": 19, "disagree": 0, "too_close_to_tell": 2}, "mean_difference": 0.05, "mean_absolute_difference_as_percent_of_the_mean_size": 0.0, "mean_absolute_difference_in_changes_between_members_as_percent_of_their_mean_size": 3.4}, "PBEsol against r²SCAN": {"on_each_member's_sign": {"agree": 7, "disagree": 0}, "on_each_pair's_order": {"agree": 18, "disagree": 0, "too_close_to_tell": 3}, "mean_difference": -0.0643, "mean_absolute_difference_as_percent_of_the_mean_size": 0.0, "mean_absolute_difference_in_changes_between_members_as_percent_of_their_mean_size": 1.5}}}, {"quantity": "shift from the substrate's own line, of a surface atom that the species has changed, in eV", "methods_and_checks": ["Plane-wave PAW DFT in VASP 6.6.1, as the difference of total energies with and without a core hole, corrected on a surface for the hole's periodic images. Each functional takes the same structure, which r²SCAN+rVV10 in our DFT code relaxed, mostly from a learned potential's proposal. Each element's binding energies are tied to one measured line, so the functionals' agreement on their size shows little, and it's their changes between members that test them. The runs have a frozen core, and on our test molecules r²SCAN's 2p shifts of Al, Si, P and S were on average 6 to 7% larger than all-electron PySCF's, by up to 0.6 eV, and some metals' were off by as large a share or more. A small shift whose initial- and final-state parts nearly cancel can be off by a larger one. A member with unlike atoms of an element gives the sort that its note names. Unless the quantity names an element, that atom can be of another element from one member to the next, as the one that binds comes first. Outside metals each face has its own zero, its vacuum level, so a change of binding energy between faces includes that of their potentials, and spectra wouldn't show it as it stands. Members can differ in their site and coverage, and their own records have the known errors."], "members": [{"member": "Si(100)-(2×1), with one H on each dimer atom", "note": "2p3/2 of surface Si bonded to 3 Si, and to Si of the species; its sort is unchecked against measurements", "r²SCAN": 0.01, "HSE06": 0.03, "PBEsol": 0.01}, {"member": "amorphous InGaZnO₄ with 6.9 OH per nm²", "note": "1s of surface O bonded to Ga, and to Si of the species; its sort is unchecked against measurements", "r²SCAN": 1.31, "HSE06": 1.32, "PBEsol": 1.23}, {"member": "amorphous SiO₂ with 4.1 OH per nm²", "note": "1s of surface O bonded to Si, and to Si of the species; its sort is unchecked against measurements", "r²SCAN": -0.27, "HSE06": -0.26, "PBEsol": -0.24}, {"member": "hydroxylated monoclinic HfO₂(-111), with 2.3 terminal OH and 2.3 bridging OH per nm²", "note": "4f7/2 of surface Hf bonded to 6 O, and to O of the species; its sort is unchecked against measurements", "r²SCAN": 0.18, "HSE06": 0.2, "PBEsol": 0.17}, {"member": "hydroxylated α-Al₂O₃(0001), with 15.3 bridging OH per nm²", "note": "1s of surface O bonded to 2 Al, and to Si of the species; its sort is unchecked against measurements", "r²SCAN": 1.19, "HSE06": 1.19, "PBEsol": 1.15}, {"member": "α-cristobalite SiO₂(101) with 4.9 single silanols per nm²", "note": "1s of surface O bonded to Si, and to Si of the species; its sort is unchecked against measurements", "r²SCAN": 0.06, "HSE06": 0.04, "PBEsol": 0.07}, {"member": "β-Si₃N₄(0001) with 6.0 NH₂ and 6.0 NH per nm²", "note": "1s of surface N bonded to H and Si, and to Si of the species; its sort is unchecked against measurements", "r²SCAN": 1.04, "HSE06": 1.03, "PBEsol": 0.97}], "agreement": {"margin": 0.1, "all methods": {"on_each_member's_sign": {"agree": 5, "disagree": 0, "too_close_to_tell": 2}, "on_each_pair's_order": {"agree": 18, "disagree": 0, "too_close_to_tell": 3}}, "HSE06 against r²SCAN": {"on_each_member's_sign": {"agree": 5, "disagree": 0, "too_close_to_tell": 2}, "on_each_pair's_order": {"agree": 20, "disagree": 0, "too_close_to_tell": 1}, "mean_difference": 0.00429, "mean_absolute_difference_as_percent_of_the_mean_size": 2.2, "mean_absolute_difference_in_changes_between_members_as_percent_of_their_mean_size": 2.4}, "PBEsol against r²SCAN": {"on_each_member's_sign": {"agree": 5, "disagree": 0, "too_close_to_tell": 2}, "on_each_pair's_order": {"agree": 18, "disagree": 0, "too_close_to_tell": 3}, "mean_difference": -0.0229, "mean_absolute_difference_as_percent_of_the_mean_size": 5.9, "mean_absolute_difference_in_changes_between_members_as_percent_of_their_mean_size": 6.6}}}]}